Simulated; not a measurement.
{"formula": "Zn4TeSe3", "space_group": "R3m", "property": "dielectric response", "method": {"name": "r²SCAN perturbation theory for the field, and r²SCAN+rVV10 finite displacements for the vibrations, at 0 K", "program": "dft", "known_error": "In our tests against measurements, in r²SCAN, electronic permittivities of main-group and closed-shell compounds were typically 4% too high (65 crystals), and static ones under 20 were 4% off (85, mostly measured at room temperature)."}, "notes": ["In our tests on crystals that have gaps under 1.5 eV and no Pb or Bi, the electronic permittivity was up to 40% off.", "The indices and the reflectance, at normal incidence, hold well below the gap and above the vibrations, and the polarisability is by Clausius and Mossotti's relation. A single permittivity is a mean over directions, and the single index and the reflectance follow from the mean electronic permittivity. The principal indices are listed lowest first, and the birefringence is their spread.", "Tensors have x along a and y in the plane of a and b, and a Born tensor is that of the atom at its site's listed position, with a row for each direction of the field. An element's sites are numbered in the structure's order.", "The listed frequencies are harmonic, at Γ and transverse, with each degenerate set given once. Stability away from Γ wasn't calculated.", "The static permittivity is for a cell that keeps its shape, so it leaves out any part from a piezoelectric strain.", "The values leave out spin–orbit coupling.", "The remaining notes are on the crystal's structure and ground state.", "Without spin–orbit coupling, a narrow gap in r²SCAN+rVV10 of a compound of Sb, Te, Hg or Tl can be too wide as well as too narrow.", "With spin–orbit coupling a gap in r²SCAN+rVV10 is usually too narrow, so it needn't be nearer the real one than the gap without."], "values": {"static_permittivity": 9.76, "electronic_permittivity": 6.83, "ionic_permittivity": 2.93, "refractive_index": 2.61, "principal_refractive_indices": [2.609, 2.616, 2.616], "birefringence": 0.006, "reflectance_below_the_gap": 0.199, "electronic_polarisability_Å3_per_formula_unit": 30.0, "static_permittivity_tensor": [[9.82, 0, 0], [0, 9.82, 0], [0, 0, 9.64]], "electronic_permittivity_tensor": [[6.84, 0, 0], [0, 6.84, 0], [0, 0, 6.81]], "born_charges_e": [{"site": "Zn1", "mean": 1.86, "tensor": [[1.85, 0, 0], [0, 1.85, 0], [0, 0, 1.88]]}, {"site": "Zn2", "mean": 2.04, "tensor": [[2.06, 0, 0], [0, 2.06, 0], [0, 0, 1.99]]}, {"site": "Zn3", "mean": 2.11, "tensor": [[2.11, 0, 0], [0, 2.11, 0], [0, 0, 2.13]]}, {"site": "Zn4", "mean": 2.13, "tensor": [[2.12, 0, 0], [0, 2.12, 0], [0, 0, 2.16]]}, {"site": "Te", "mean": -1.75, "tensor": [[-1.73, 0, 0], [0, -1.73, 0], [0, 0, -1.78]]}, {"site": "Se1", "mean": -2.11, "tensor": [[-2.13, 0, 0], [0, -2.13, 0], [0, 0, -2.08]]}, {"site": "Se2", "mean": -2.14}, {"site": "Se3", "mean": -2.14, "tensor": [[-2.13, 0, 0], [0, -2.13, 0], [0, 0, -2.16]]}], "infrared_active_frequencies_cm-1": [38, 43, 52, 104, 111, 166, 192, 196, 197, 199, 202, 212, 229, 239], "permittivity_that_each_adds": [0.0, 0.0, 0.0, 0.0, 0.01, 0.0, 0.4, 1.22, 0.3, 0.07, 0.39, 0.52, 0.01, 0.0], "other_optical_frequencies_cm-1": [], "highest_polar_longitudinal_frequency_cm-1": 246}, "structure": {"cell": {"a": 4.069, "c": 39.845}, "sites": [["Zn", "3a", 0, 0, 0], ["Zn", "3a", 0, 0, 0.2418], ["Zn", "3a", 0, 0, 0.4942], ["Zn", "3a", 0, 0, 0.7469], ["Te", "3a", 0, 0, 0.3076], ["Se", "3a", 0, 0, 0.061], ["Se", "3a", 0, 0, 0.5556], ["Se", "3a", 0, 0, 0.8083]], "relaxed_in": "r²SCAN+rVV10", "starting_structure": "a calculated one from the Alexandria database"}, "ground_state": {"method": "r²SCAN+rVV10", "program": "dft", "energy_above_hull_meV_per_atom": 23, "magnetic_order": "none"}, "notes_on_the_results": {"notes": ["Of the 2.93 that the ions add to the mean permittivity, 1.22 comes from the vibration at 196 cm⁻¹ (kinetic energy 52% Zn and 48% Se), 0.52 from that at 212 cm⁻¹ (54% Zn and 45% Se) and 0.40 from that at 192 cm⁻¹ (62% Zn and 29% Te). The polar vibrations' mean frequency, weighted by what each adds and taken over inverse squares, is 199 cm⁻¹.", "The lowest optical vibration's kinetic energy is 41% Zn, 38% Te and 20% Se, and the highest one's 53% Zn and 45% Se."]}, "run_times": {"this_property": ["r²SCAN+rVV10 finite-difference Γ-point phonons with their ground state (8 atoms, 128 k-points): 3.1 min on 16 vCPUs (AMD EPYC).", "r²SCAN DFPT permittivity and Born charges with their ground state (8 atoms, 128 k-points, 400-point k-mesh for the field's response in a reduced basis): 4.9 min on 16 vCPUs (AMD EPYC).", "Together these used 2.1 vCPU-hours."]}}